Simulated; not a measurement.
{"formula": "CsSnCl3", "space_group": "Pm-3m", "property": "relaxed structure and ground state", "method": {"name": "PBE", "program": "VASP 6.6.1", "in_general": "The crystal is relaxed with density functional theory in VASP, a plane-wave PAW code, using PBE, a GGA functional, with spin. DFT starts from a learned potential's guess (PET-MAD or PET-OMat) where that lies near the starting structure, and from the starting structure too where the guess goes far. A few collinear magnetic orders are tried wherever a moment survives, and the relaxation keeps the starting symmetry unless such an order lowers it. All this is at 0 K, for perfectly ordered crystals, without zero-point energy, spin–orbit coupling, a Hubbard U or long-range dispersion forces. VASP gives the energies, forces and stresses, and our own optimiser moves the atoms and the cell, with the stress corrected for the finite cutoff."}, "values": {"volume_Å3_per_atom": 35.7, "density_g_per_cm3": 3.33, "formation_energy_eV_per_atom": -1.485, "band_gap_eV": 1.01, "least_direct_gap_eV": 1.01, "magnetic_order": "none"}, "structure": {"cell": {"a": 5.631}, "sites": [["Cs", "1a", 0, 0, 0], ["Sn", "1b", 0.5, 0.5, 0.5], ["Cl", "3c", 0, 0.5, 0.5]], "relaxed_in": "PBE", "starting_structure": "a calculated one from the Materials Project", "before_relaxation": {"space_group": "Pm-3m", "cell": {"a": 5.565}, "sites": [["Cs", "1a", 0, 0, 0], ["Sn", "1b", 0.5, 0.5, 0.5], ["Cl", "3c", 0, 0.5, 0.5]]}}, "notes_on_the_results": {"notes": ["Relaxed CsSnCl₃: space group Pm-3m, 5 atoms in the primitive cell, 35.70 Å³ per atom, 3.33 g/cm³", "Neighbours: Cs has 12 Cl at 3.98 Å [CsCl₁₂ cuboctahedron]. Sn has 6 Cl at 2.82 Å [SnCl₆ octahedron]. Cl has 2 Sn at 2.82 Å (180° apart) and 4 Cs at 3.98 Å.", "Formation energy: −1.485 eV per atom, from bcc Cs (space group Im-3m), grey Sn (space group Fd-3m) and Cl₂ molecules.", "Magnetism: no moments survive from a start with parallel spins.", "Band gap (PBE): 1.01 eV, direct, at R."]}, "run_times": {"this_calculation": ["VASP, PBE single point (5 atoms, 32 k-points, spin-polarised, light settings): 18 s on 16 vCPUs (Intel Xeon).", "The learned potential PET-OMat, finite-difference Hessian to precondition DFT's relaxation, 2 runs (5 atoms): 6 to 12 s each on 4 vCPUs (AMD EPYC).", "VASP, PBE relaxation, 2 runs (5 atoms, 3 steps): 47 s (54 k-points) and 48 s (108 k-points) on 16 vCPUs (AMD EPYC).", "VASP, PBE single point with band energies (5 atoms, 54 k-points, bands at 48 k-points): 29 s on 16 vCPUs (Intel Xeon).", "Together these used 39 vCPU-minutes."]}}